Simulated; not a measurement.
{"series": "On NiF₂(110), one Ni atom takes one hfac after another", "what_changes": "their number", "about": "These values are gathered from the members' own records, and the series may have further members that aren't given here. A pair of members is compared in the methods that have both. The methods disagree on it if two put it in opposite orders, each by more than any stated margin, and it's otherwise too close to tell if one is within that margin. Signs are counted likewise. A percentage is null where the mean size is within the margin. Agreement between methods doesn't show that they're right.", "quantities": [{"quantity": "the energy to take up the last ligand from its acid, in eV", "methods_and_checks": ["A model of a step in thermal atomic layer etching. Materials and reagents are varied systematically, so this pair needn't be a known or workable etch. Each value is the energy of its equation's right side less the left, so a large positive one is a very unfavourable step. What isn't in square brackets is a gas. Each gas is the one written molecule, though some would condense or form dimers, as those of Al and Ga do strongly. Plane-wave PAW DFT, with no zero-point terms. Learned potentials proposed the structures, r²SCAN+rVV10 converged them, and any other method is a single point on those. RPBE has no dispersion term, so can put a state that dispersion binds, as it does a large adsorbed molecule, far too high. This sort missed our check against the temperatures at which chlorosilanes and TiCl₄ begin to etch fluoride powders, which tests only an order. Over 17 cases, the energy of an atom's whole removal from one flat face in r²SCAN+rVV10 put 28 of 38 like pairs (74%) in the measured order, where the mark was 75% and chance gives 50%. Those cases rest on seven slabs, and no other ligand or sort of surface was tested. With two or more ligands on the atom, one search alone can miss a far lower form. "], "members": [{"member": "1", "note": "[surface] + Hhfac → [Ni with 1 hfac] + HF. hfac is hexafluoroacetylacetonate.", "r²SCAN+rVV10": -1.0, "HSE06-D3(BJ)": -0.59, "rev-vdW-DF2": -0.64, "RPBE": 0.7, "ωB97M-V": -0.91}, {"member": "2", "note": "[Ni with 1 hfac] + Hhfac → [Ni with 2 hfac] + HF. With 2 hfac, a form with a ligand on a neighbouring atom may lie lower. hfac is hexafluoroacetylacetonate. Its own record lists a doubt.", "r²SCAN+rVV10": -0.16, "HSE06-D3(BJ)": 0.22, "rev-vdW-DF2": -0.05, "RPBE": 1.4, "ωB97M-V": -0.1}], "agreement": {"margin": 0.03, "all methods but RPBE": {"on_each_member's_sign": {"agree": 1, "disagree": 1}, "on_each_pair's_order": {"agree": 1, "disagree": 0}}, "all methods": {"on_each_member's_sign": {"agree": 0, "disagree": 2}, "on_each_pair's_order": {"agree": 1, "disagree": 0}}, "HSE06-D3(BJ) against r²SCAN+rVV10": {"on_each_member's_sign": {"agree": 1, "disagree": 1}, "on_each_pair's_order": {"agree": 1, "disagree": 0}, "mean_difference": 0.395, "mean_absolute_difference_as_percent_of_the_mean_size": 68.1, "mean_absolute_difference_in_changes_between_members_as_percent_of_their_mean_size": 3.6}, "rev-vdW-DF2 against r²SCAN+rVV10": {"on_each_member's_sign": {"agree": 2, "disagree": 0}, "on_each_pair's_order": {"agree": 1, "disagree": 0}, "mean_difference": 0.235, "mean_absolute_difference_as_percent_of_the_mean_size": 40.5, "mean_absolute_difference_in_changes_between_members_as_percent_of_their_mean_size": 29.8}, "ωB97M-V against r²SCAN+rVV10": {"on_each_member's_sign": {"agree": 2, "disagree": 0}, "on_each_pair's_order": {"agree": 1, "disagree": 0}, "mean_difference": 0.075, "mean_absolute_difference_as_percent_of_the_mean_size": 12.9, "mean_absolute_difference_in_changes_between_members_as_percent_of_their_mean_size": 3.6}, "RPBE against r²SCAN+rVV10": {"on_each_member's_sign": {"agree": 0, "disagree": 2}, "on_each_pair's_order": {"agree": 1, "disagree": 0}, "mean_difference": 1.63, "mean_absolute_difference_as_percent_of_the_mean_size": 281.0, "mean_absolute_difference_in_changes_between_members_as_percent_of_their_mean_size": 16.7}}}, {"quantity": "the energy for the atom to leave with its ligands, in eV", "methods_and_checks": ["A model of a step in thermal atomic layer etching. Materials and reagents are varied systematically, so this pair needn't be a known or workable etch. Each value is the energy of its equation's right side less the left, so a large positive one is a very unfavourable step. What isn't in square brackets is a gas. Each gas is the one written molecule, though some would condense or form dimers, as those of Al and Ga do strongly. Plane-wave PAW DFT, with no zero-point terms. Learned potentials proposed the structures, r²SCAN+rVV10 converged them, and any other method is a single point on those. RPBE has no dispersion term, so can put a state that dispersion binds, as it does a large adsorbed molecule, far too high. This sort missed our check against the temperatures at which chlorosilanes and TiCl₄ begin to etch fluoride powders, which tests only an order. Over 17 cases, the energy of an atom's whole removal from one flat face in r²SCAN+rVV10 put 28 of 38 like pairs (74%) in the measured order, where the mark was 75% and chance gives 50%. Those cases rest on seven slabs, and no other ligand or sort of surface was tested. With two or more ligands on the atom, one search alone can miss a far lower form. "], "members": [{"member": "1", "note": "[Ni with 1 hfac] → [vacancy] + NiF(hfac). In r²SCAN+rVV10 the vacancy can heal by 0.9 eV. HSE06-D3(BJ) is less sure here.", "r²SCAN+rVV10": 5.7, "HSE06-D3(BJ)": 4.85, "rev-vdW-DF2": 3.98, "RPBE": 1.44, "ωB97M-V": 5.62}, {"member": "2", "note": "[Ni with 2 hfac] → [vacancy] + Ni(hfac)₂. With 2 hfac, a form with a ligand on a neighbouring atom may lie lower. In r²SCAN+rVV10 another spin of Ni(hfac)₂ lies within 0.3 eV, which the other methods didn't calculate and may prefer. The Ni ion's spin changes, on which methods differ much. In r²SCAN+rVV10 the vacancy can heal by 0.9 eV. HSE06-D3(BJ) is less sure here. Its own record lists a doubt.", "r²SCAN+rVV10": 4.59, "HSE06-D3(BJ)": 3.74, "rev-vdW-DF2": 2.46, "RPBE": -1.04, "ωB97M-V": 4.77}], "agreement": {"margin": 0.03, "all methods but RPBE": {"on_each_member's_sign": {"agree": 2, "disagree": 0}, "on_each_pair's_order": {"agree": 1, "disagree": 0}}, "all methods": {"on_each_member's_sign": {"agree": 1, "disagree": 1}, "on_each_pair's_order": {"agree": 1, "disagree": 0}}, "HSE06-D3(BJ) against r²SCAN+rVV10": {"on_each_member's_sign": {"agree": 2, "disagree": 0}, "on_each_pair's_order": {"agree": 1, "disagree": 0}, "mean_difference": -0.85, "mean_absolute_difference_as_percent_of_the_mean_size": 16.5, "mean_absolute_difference_in_changes_between_members_as_percent_of_their_mean_size": 0.0}, "rev-vdW-DF2 against r²SCAN+rVV10": {"on_each_member's_sign": {"agree": 2, "disagree": 0}, "on_each_pair's_order": {"agree": 1, "disagree": 0}, "mean_difference": -1.93, "mean_absolute_difference_as_percent_of_the_mean_size": 37.4, "mean_absolute_difference_in_changes_between_members_as_percent_of_their_mean_size": 36.9}, "ωB97M-V against r²SCAN+rVV10": {"on_each_member's_sign": {"agree": 2, "disagree": 0}, "on_each_pair's_order": {"agree": 1, "disagree": 0}, "mean_difference": 0.05, "mean_absolute_difference_as_percent_of_the_mean_size": 2.5, "mean_absolute_difference_in_changes_between_members_as_percent_of_their_mean_size": 23.4}, "RPBE against r²SCAN+rVV10": {"on_each_member's_sign": {"agree": 1, "disagree": 1}, "on_each_pair's_order": {"agree": 1, "disagree": 0}, "mean_difference": -4.95, "mean_absolute_difference_as_percent_of_the_mean_size": 96.1, "mean_absolute_difference_in_changes_between_members_as_percent_of_their_mean_size": 123.4}}}, {"quantity": "the energy of the whole removal from this site, in eV", "methods_and_checks": ["A model of a step in thermal atomic layer etching. Materials and reagents are varied systematically, so this pair needn't be a known or workable etch. Each value is the energy of its equation's right side less the left, so a large positive one is a very unfavourable step. What isn't in square brackets is a gas. Each gas is the one written molecule, though some would condense or form dimers, as those of Al and Ga do strongly. Plane-wave PAW DFT, with no zero-point terms. Learned potentials proposed the structures, r²SCAN+rVV10 converged them, and any other method is a single point on those. RPBE has no dispersion term, so can put a state that dispersion binds, as it does a large adsorbed molecule, far too high. This sort missed our check against the temperatures at which chlorosilanes and TiCl₄ begin to etch fluoride powders, which tests only an order. Over 17 cases, the energy of an atom's whole removal from one flat face in r²SCAN+rVV10 put 28 of 38 like pairs (74%) in the measured order, where the mark was 75% and chance gives 50%. Those cases rest on seven slabs, and no other ligand or sort of surface was tested. With two or more ligands on the atom, one search alone can miss a far lower form. "], "members": [{"member": "1", "note": "[surface] + Hhfac → [vacancy] + NiF(hfac) + HF. In r²SCAN+rVV10 the vacancy can heal by 0.9 eV. HSE06-D3(BJ) is less sure here.", "r²SCAN+rVV10": 4.7, "HSE06-D3(BJ)": 4.27, "rev-vdW-DF2": 3.35, "RPBE": 2.14, "ωB97M-V": 4.71}, {"member": "2", "note": "[surface] + 2 Hhfac → [vacancy] + Ni(hfac)₂ + 2 HF. In r²SCAN+rVV10 another spin of Ni(hfac)₂ lies within 0.3 eV, which the other methods didn't calculate and may prefer. The Ni ion's spin changes, on which methods differ much. In r²SCAN+rVV10 the vacancy can heal by 0.9 eV. HSE06-D3(BJ) is less sure here. Its own record lists a doubt.", "r²SCAN+rVV10": 3.43, "HSE06-D3(BJ)": 3.37, "rev-vdW-DF2": 1.77, "RPBE": 1.06, "ωB97M-V": 3.76}], "agreement": {"margin": 0.03, "all methods but RPBE": {"on_each_member's_sign": {"agree": 2, "disagree": 0}, "on_each_pair's_order": {"agree": 1, "disagree": 0}}, "all methods": {"on_each_member's_sign": {"agree": 2, "disagree": 0}, "on_each_pair's_order": {"agree": 1, "disagree": 0}}, "HSE06-D3(BJ) against r²SCAN+rVV10": {"on_each_member's_sign": {"agree": 2, "disagree": 0}, "on_each_pair's_order": {"agree": 1, "disagree": 0}, "mean_difference": -0.245, "mean_absolute_difference_as_percent_of_the_mean_size": 6.0, "mean_absolute_difference_in_changes_between_members_as_percent_of_their_mean_size": 29.1}, "rev-vdW-DF2 against r²SCAN+rVV10": {"on_each_member's_sign": {"agree": 2, "disagree": 0}, "on_each_pair's_order": {"agree": 1, "disagree": 0}, "mean_difference": -1.51, "mean_absolute_difference_as_percent_of_the_mean_size": 37.0, "mean_absolute_difference_in_changes_between_members_as_percent_of_their_mean_size": 24.4}, "ωB97M-V against r²SCAN+rVV10": {"on_each_member's_sign": {"agree": 2, "disagree": 0}, "on_each_pair's_order": {"agree": 1, "disagree": 0}, "mean_difference": 0.17, "mean_absolute_difference_as_percent_of_the_mean_size": 4.2, "mean_absolute_difference_in_changes_between_members_as_percent_of_their_mean_size": 25.2}, "RPBE against r²SCAN+rVV10": {"on_each_member's_sign": {"agree": 2, "disagree": 0}, "on_each_pair's_order": {"agree": 1, "disagree": 0}, "mean_difference": -2.46, "mean_absolute_difference_as_percent_of_the_mean_size": 60.6, "mean_absolute_difference_in_changes_between_members_as_percent_of_their_mean_size": 15.0}}}, {"quantity": "the energy of the whole removal from the bulk crystal, in eV", "methods_and_checks": ["A model of a step in thermal atomic layer etching. Materials and reagents are varied systematically, so this pair needn't be a known or workable etch. Each value is the energy of its equation's right side less the left, so a large positive one is a very unfavourable step. What isn't in square brackets is a gas. Each gas is the one written molecule, though some would condense or form dimers, as those of Al and Ga do strongly. Plane-wave PAW DFT, with no zero-point terms. Learned potentials proposed the structures, r²SCAN+rVV10 converged them, and any other method is a single point on those. RPBE has no dispersion term, so can put a state that dispersion binds, as it does a large adsorbed molecule, far too high. This sort missed our check against the temperatures at which chlorosilanes and TiCl₄ begin to etch fluoride powders, which tests only an order. Over 17 cases, the energy of an atom's whole removal from one flat face in r²SCAN+rVV10 put 28 of 38 like pairs (74%) in the measured order, where the mark was 75% and chance gives 50%. Those cases rest on seven slabs, and no other ligand or sort of surface was tested. With two or more ligands on the atom, one search alone can miss a far lower form. "], "members": [{"member": "1", "note": "[Ni's share of the crystal] + Hhfac → NiF(hfac) + HF.", "r²SCAN+rVV10": 2.73, "HSE06-D3(BJ)": 2.45, "rev-vdW-DF2": 1.83, "RPBE": 1.05, "ωB97M-V": 2.72}, {"member": "2", "note": "[Ni's share of the crystal] + 2 Hhfac → Ni(hfac)₂ + 2 HF. In r²SCAN+rVV10 another spin of Ni(hfac)₂ lies within 0.3 eV, which the other methods didn't calculate and may prefer. The Ni ion's spin changes, on which methods differ much. Its own record lists a doubt.", "r²SCAN+rVV10": 1.47, "HSE06-D3(BJ)": 1.55, "rev-vdW-DF2": 0.25, "RPBE": -0.03, "ωB97M-V": 1.77}], "agreement": {"margin": 0.03, "all methods but RPBE": {"on_each_member's_sign": {"agree": 2, "disagree": 0}, "on_each_pair's_order": {"agree": 1, "disagree": 0}}, "all methods": {"on_each_member's_sign": {"agree": 1, "disagree": 0, "too_close_to_tell": 1}, "on_each_pair's_order": {"agree": 1, "disagree": 0}}, "HSE06-D3(BJ) against r²SCAN+rVV10": {"on_each_member's_sign": {"agree": 2, "disagree": 0}, "on_each_pair's_order": {"agree": 1, "disagree": 0}, "mean_difference": -0.1, "mean_absolute_difference_as_percent_of_the_mean_size": 8.6, "mean_absolute_difference_in_changes_between_members_as_percent_of_their_mean_size": 28.6}, "rev-vdW-DF2 against r²SCAN+rVV10": {"on_each_member's_sign": {"agree": 2, "disagree": 0}, "on_each_pair's_order": {"agree": 1, "disagree": 0}, "mean_difference": -1.06, "mean_absolute_difference_as_percent_of_the_mean_size": 50.5, "mean_absolute_difference_in_changes_between_members_as_percent_of_their_mean_size": 25.4}, "ωB97M-V against r²SCAN+rVV10": {"on_each_member's_sign": {"agree": 2, "disagree": 0}, "on_each_pair's_order": {"agree": 1, "disagree": 0}, "mean_difference": 0.145, "mean_absolute_difference_as_percent_of_the_mean_size": 7.4, "mean_absolute_difference_in_changes_between_members_as_percent_of_their_mean_size": 24.6}, "RPBE against r²SCAN+rVV10": {"on_each_member's_sign": {"agree": 1, "disagree": 0, "too_close_to_tell": 1}, "on_each_pair's_order": {"agree": 1, "disagree": 0}, "mean_difference": -1.59, "mean_absolute_difference_as_percent_of_the_mean_size": 75.7, "mean_absolute_difference_in_changes_between_members_as_percent_of_their_mean_size": 14.3}}}]}